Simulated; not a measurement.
{"formula": "PdCuAl2", "space_group": "P4/mmm", "property": "relaxed structure and formation energy", "method": {"name": "r²SCAN", "program": "dft", "known_error": "On alloys and other crystals with few anions or none in our tests, it missed measured formation enthalpies by 0.05 eV per atom and volumes by 1.5% on average. Its competing phases and elements may have used any of our builds. Put on one zero, their energies agreed within 0.13 meV per atom in nine of ten, but about one magnetic run in fifty ended in another state."}, "notes": ["A learned potential took the relaxation's first steps, and DFT finished it. No distortion of lower symmetry was looked for, except any that an order of spins or orbitals brings, so the crystal may be unstable against one.", "The hull is built from a list of measured and predicted phases of these elements, in the same method. Most of those were relaxed by a learned potential and then loosely by DFT, which in a few left the potential's cell as it was.", "In our tests the cohesive energies of 22 transition metals missed by 0.4 eV per atom on average, and a compound carries its elements' errors in proportion.", "The states at the Fermi level are averaged over about 0.1 eV.", "The formation energy is relative to fcc Pd (ferromagnetic in r²SCAN, unlike the real metal; the moments lower that metal by about 10 meV per Pd atom), fcc Cu and fcc Al."], "structure": {"cell": {"a": 3.005, "c": 6.004}, "sites": [["Pd", "1a", 0, 0, 0], ["Cu", "1b", 0, 0, 0.5], ["Al", "2h", 0.5, 0.5, 0.2574]], "relaxed_in": "r²SCAN", "before_relaxation": {"source": "a calculated one from the Alexandria database", "space_group": "P4/mmm", "cell": {"a": 3.058, "c": 5.971}, "sites": [["Pd", "1a", 0, 0, 0], ["Cu", "1b", 0, 0, 0.5], ["Al", "2h", 0.5, 0.5, 0.2569]]}}, "values": {"formation_energy_eV_per_atom": -0.573, "energy_above_hull_meV_per_atom": 17, "cohesive_energy_eV_per_atom": 4.37, "band_gap_eV": 0.0, "states_at_fermi_level_per_eV_per_atom": 0.2, "unenhanced_sommerfeld_coefficient_mJ_per_K2_per_mol_of_atoms": 0.46, "density_g_per_cm3": 6.86, "volume_Å3_per_atom": 13.55, "magnetic_order": "none", "dimensions_of_bonding": 3, "is_polar": false, "nearest_neighbours_Å": {"Cu–Al": 2.58, "Pd–Al": 2.63}, "neighbours": {"Pd": "8 Al at 2.63 Å, 2 Cu at 3.00 Å and 4 Pd at 3.00 Å", "Cu": "8 Al at 2.58 Å, 2 Pd at 3.00 Å and 4 Cu at 3.00 Å", "Al": "4 Cu at 2.58 Å, 4 Pd at 2.63 Å and 6 Al (1 at 2.91, 4 at 3.00 and 1 at 3.09 Å)"}, "lowest_mixture_of_other_formulas": [{"formula": "Pd2Al3", "space_group": "P-3m1", "share_of_atoms": 0.625, "formation_energy_eV_per_atom": -0.804, "structure_is_from": "the Materials Project"}, {"formula": "Cu9Al4", "space_group": "P-43m", "share_of_atoms": 0.325, "formation_energy_eV_per_atom": -0.23, "structure_is_from": "the Materials Project"}, {"formula": "CuAl", "space_group": "C2/m", "share_of_atoms": 0.05, "formation_energy_eV_per_atom": -0.238, "structure_is_from": "the Materials Project"}], "energy_above_that_mixture_meV_per_atom": 17}, "notes_on_the_results": {"notes": ["Another structure of this formula, one from the Materials Project in space group Fm-3m, lies 6 meV per atom above the crystal.", "No lower state came from starting with parallel spins."]}, "run_times": {"relaxation_and_ground_state": ["The learned potential PET-MAD, first guess at the structure, which DFT may not use (4 atoms): 9 s on 4 vCPUs (AMD EPYC).", "r²SCAN single point, 4 runs (4 atoms): from 7 s (576 k-points, light settings) to 11 s (192 k-points, spin-polarised) on 4 vCPUs (Intel Xeon), summing to 37 s.", "r²SCAN relaxation (4 atoms, 648 k-points, 5 steps): 15 s on 4 vCPUs (Intel Xeon).", "r²SCAN relaxation (4 atoms, 3,872 k-points, 7 steps): 11 s on 16 vCPUs (AMD EPYC).", "r²SCAN single point with band energies (4 atoms, 810 k-points, bands at 364 k-points): 15 s on 4 vCPUs (Intel Xeon).", "Together these used 8.0 vCPU-minutes."]}}